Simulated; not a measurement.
{"series": "Ti(CH3)Cl3* + H* → TiCl3* + CH4*, on the clean faces of conductors", "what_changes": "the face", "about": "These values are gathered from the members' own records, and the series may have further members that aren't given here. A pair of members is compared in the methods that have both. The methods disagree on it if two put it in opposite orders, each by more than any stated margin, and it's otherwise too close to tell if one is within that margin. Signs are counted likewise. A percentage is null where the mean size is within the margin. Agreement between methods doesn't show that they're right.", "quantities": [{"quantity": "the reaction's energy, in eV", "methods_and_checks": ["Plane-wave PAW DFT. rev-vdW-DF2 made the structures and vibrations, from starts that learned potentials proposed, and r²SCAN+rVV10, optB88-vdW and RPBE are single points on those structures. optB88-vdW is close kin to rev-vdW-DF2, so their agreement shows little, and RPBE has no dispersion, so it binds large fragments too weakly. A star marks what is adsorbed. Each fragment is alone in its cell on a clean face, where a film that grows is crowded and rough. Energies are electronic, with no zero-point energy unless they say so. Against 9 binding energies of H, O and small molecules on Ru, Rh and Ir, derived from measurements, the mean absolute error was 0.33 eV (29% of the mean size) in rev-vdW-DF2, 0.49 (43%) in r²SCAN+rVV10, 0.33 (29%) in optB88-vdW and 0.29 (25%) in RPBE. In rev-vdW-DF2, all of them were too strong. RPBE's error is mostly that of NH₃ and two alkanes, which it binds too weakly or not at all. In rev-vdW-DF2, 7 differences between them of over 0.2 eV (0.61 on average) were 25% off, and 100% had the right sign. So rev-vdW-DF2 missed our pass mark (0.2 eV and 25%, with differences under 50% off and 85% right in sign). Trends between faces are barely tested. No measured case had a halogen, a precursor or a large ligand, or was on Mo or a compound. In all 26 whole reactions that were checked against tabulated enthalpies (of metal halides, carbonyls and RuO₄), all four methods put the way from the gaseous precursor to the film too far uphill, by a mean 1.6 to 1.9 eV a molecule (47% to 57% of the mean size). Their spread doesn't show this error, and how it's shared among the steps is unknown."], "members": [{"member": "Al₃Ti(110)", "note": "TiCl3* has a moment in r²SCAN+rVV10 that differs from rev-vdW-DF2's by over 2 μB, so that energy may include the slab's own magnetism.", "rev-vdW-DF2": -0.11, "r²SCAN+rVV10": -0.18, "optB88-vdW": -0.13, "RPBE": -0.6}, {"member": "C49-TiSi₂(021)", "note": "Ti(CH3)Cl3* is taken as it lands from the gas, with no full bond from its Ti to the slab. A form with one may be much lower, and may be the one in which it lands on another face. TiCl3* moves an atom of the slab by 1.33 Å, so it doesn't simply lie on the face as that was cut.", "rev-vdW-DF2": -1.47, "r²SCAN+rVV10": -1.43, "optB88-vdW": -1.42, "RPBE": -0.85}, {"member": "C54-TiSi₂(111)", "rev-vdW-DF2": -0.46, "r²SCAN+rVV10": -0.42, "optB88-vdW": -0.5, "RPBE": -0.81}, {"member": "C54-TiSi₂(131)", "rev-vdW-DF2": -1.2, "r²SCAN+rVV10": -1.38, "optB88-vdW": -1.26, "RPBE": -1.62}, {"member": "TiN(100)", "rev-vdW-DF2": -0.04, "r²SCAN+rVV10": 0.14, "optB88-vdW": 0.02, "RPBE": -0.4}, {"member": "Ti₅Si₃(0001)", "note": "Ti(CH3)Cl3* has no spin in r²SCAN+rVV10, which would make the slab a stronger magnet. Its energy includes rev-vdW-DF2's change with spin less the clean slab's, of -0.03 eV. Ti(CH3)Cl3* had the program's warning on its electronic state: unconfirmed state. H* has no spin in r²SCAN+rVV10, which would make the slab a stronger magnet. Its energy includes rev-vdW-DF2's change with spin less the clean slab's, of -0.03 eV. H* had the program's warning on its electronic state: changed order, unconfirmed state. TiCl3* has no spin in r²SCAN+rVV10, which would make the slab a stronger magnet. Its energy includes rev-vdW-DF2's change with spin less the clean slab's, of -0.03 eV. TiCl3* had the program's warning on its electronic state: changed order, unconfirmed state. CH4* has no spin in r²SCAN+rVV10, which would make the slab a stronger magnet. Its energy includes rev-vdW-DF2's change with spin less the clean slab's, of -0.01 eV. CH4* had the program's warning on its electronic state: unconfirmed state.", "rev-vdW-DF2": -0.1, "r²SCAN+rVV10": -0.05, "optB88-vdW": -0.09, "RPBE": -0.27}, {"member": "γ-TiAl(110)", "note": "TiCl3* has a moment, but r²SCAN+rVV10 would make the whole slab a magnet. So that method ran without spin, and its energy includes rev-vdW-DF2's change with spin, of -0.01 eV. TiCl3* has a moment in RPBE that differs from rev-vdW-DF2's by over 2 μB, so that energy may include the slab's own magnetism.", "rev-vdW-DF2": 0.31, "r²SCAN+rVV10": 0.43, "optB88-vdW": 0.29, "RPBE": -0.19}], "agreement": {"margin": 0.05, "all methods but RPBE": {"on_each_member's_sign": {"agree": 5, "disagree": 0, "too_close_to_tell": 2}, "on_each_pair's_order": {"agree": 19, "disagree": 0, "too_close_to_tell": 2}}, "all methods": {"on_each_member's_sign": {"agree": 4, "disagree": 2, "too_close_to_tell": 1}, "on_each_pair's_order": {"agree": 17, "disagree": 2, "too_close_to_tell": 2}}, "r²SCAN+rVV10 against rev-vdW-DF2": {"on_each_member's_sign": {"agree": 5, "disagree": 0, "too_close_to_tell": 2}, "on_each_pair's_order": {"agree": 19, "disagree": 0, "too_close_to_tell": 2}, "mean_difference": 0.0257, "mean_absolute_difference_as_percent_of_the_mean_size": 18.4, "mean_absolute_difference_in_changes_between_members_as_percent_of_their_mean_size": 18.3}, "optB88-vdW against rev-vdW-DF2": {"on_each_member's_sign": {"agree": 6, "disagree": 0, "too_close_to_tell": 1}, "on_each_pair's_order": {"agree": 20, "disagree": 0, "too_close_to_tell": 1}, "mean_difference": -0.00286, "mean_absolute_difference_as_percent_of_the_mean_size": 7.0, "mean_absolute_difference_in_changes_between_members_as_percent_of_their_mean_size": 7.1}, "RPBE against rev-vdW-DF2": {"on_each_member's_sign": {"agree": 5, "disagree": 1, "too_close_to_tell": 1}, "on_each_pair's_order": {"agree": 17, "disagree": 2, "too_close_to_tell": 2}, "mean_difference": -0.239, "mean_absolute_difference_as_percent_of_the_mean_size": 78.9, "mean_absolute_difference_in_changes_between_members_as_percent_of_their_mean_size": 50.7}}}, {"quantity": "the barrier, as the rise from the reactants to the highest of them, the top and the products, in eV", "methods_and_checks": ["Plane-wave PAW DFT. rev-vdW-DF2 made the structures and vibrations, from starts that learned potentials proposed, and r²SCAN+rVV10, optB88-vdW and RPBE are single points on those structures. optB88-vdW is close kin to rev-vdW-DF2, so their agreement shows little, and RPBE has no dispersion, so it binds large fragments too weakly. A star marks what is adsorbed. Each fragment is alone in its cell on a clean face, where a film that grows is crowded and rough. Energies are electronic, with no zero-point energy unless they say so. Against 15 barriers of small molecules on Ru, Rh, Ir and NiAl, derived from measurements (three are those of functionals that match molecular beams, one of them RPBE), the mean absolute error was 0.41 eV (46% of the mean size) in rev-vdW-DF2, 0.50 (55%) in r²SCAN+rVV10, 0.35 (39%) in optB88-vdW and 0.16 (18%) in RPBE. On average rev-vdW-DF2 put the 7 from the gas 0.56 eV (77%) too low, the 5 splittings on the surface 0.29 eV (31%) too low and the 3 recombinations 0.28 eV (22%) too high. In rev-vdW-DF2, 29 differences between them of over 0.2 eV (0.87 on average) were 58% off, and 86% had the right sign. So rev-vdW-DF2 missed our pass mark (0.2 eV and 25%, with differences under 50% off and 85% right in sign). RPBE met it. Trends between faces are barely tested. No measured case had a halogen, a precursor or a large ligand, or was on Mo or a silicide. In all 26 whole reactions that were checked against tabulated enthalpies (of metal halides, carbonyls and RuO₄), all four methods put the way from the gaseous precursor to the film too far uphill, by a mean 1.6 to 1.9 eV a molecule (47% to 57% of the mean size). Their spread doesn't show this error, and how it's shared among the steps is unknown."], "members": [{"member": "Al₃Ti(110)", "note": "TiCl3* has a moment in r²SCAN+rVV10 that differs from rev-vdW-DF2's by over 2 μB, so that energy may include the slab's own magnetism. ", "rev-vdW-DF2": 0.96, "r²SCAN+rVV10": 0.99, "optB88-vdW": 0.95, "RPBE": 0.74}, {"member": "C49-TiSi₂(021)", "note": "Ti(CH3)Cl3* is taken as it lands from the gas, with no full bond from its Ti to the slab. A form with one may be much lower, and may be the one in which it lands on another face. TiCl3* moves an atom of the slab by 1.33 Å, so it doesn't simply lie on the face as that was cut. The minimum just before the top, with the reactants side by side, lies 0.15 eV below them apart, so the barrier from there is that much higher.", "rev-vdW-DF2": 0.21, "r²SCAN+rVV10": 0.3, "optB88-vdW": 0.41, "RPBE": 0.93}, {"member": "C54-TiSi₂(111)", "rev-vdW-DF2": 0.86, "r²SCAN+rVV10": 0.85, "optB88-vdW": 0.9, "RPBE": 1.05}, {"member": "C54-TiSi₂(131)", "rev-vdW-DF2": 0.79, "r²SCAN+rVV10": 0.78, "optB88-vdW": 0.79, "RPBE": 0.64}, {"member": "TiN(100)", "rev-vdW-DF2": 0.45, "r²SCAN+rVV10": 0.62, "optB88-vdW": 0.53, "RPBE": 0.34}, {"member": "Ti₅Si₃(0001)", "note": "Ti(CH3)Cl3* has no spin in r²SCAN+rVV10, which would make the slab a stronger magnet. Its energy includes rev-vdW-DF2's change with spin less the clean slab's, of -0.03 eV. Ti(CH3)Cl3* had the program's warning on its electronic state: unconfirmed state. H* has no spin in r²SCAN+rVV10, which would make the slab a stronger magnet. Its energy includes rev-vdW-DF2's change with spin less the clean slab's, of -0.03 eV. H* had the program's warning on its electronic state: changed order, unconfirmed state. TiCl3* has no spin in r²SCAN+rVV10, which would make the slab a stronger magnet. Its energy includes rev-vdW-DF2's change with spin less the clean slab's, of -0.03 eV. TiCl3* had the program's warning on its electronic state: changed order, unconfirmed state. CH4* has no spin in r²SCAN+rVV10, which would make the slab a stronger magnet. Its energy includes rev-vdW-DF2's change with spin less the clean slab's, of -0.01 eV. CH4* had the program's warning on its electronic state: unconfirmed state. The top has no spin in r²SCAN+rVV10, which would make the slab a stronger magnet. Its energy includes rev-vdW-DF2's change with spin less the clean slab's, of -0.01 eV. The top had the program's warning on its electronic state: unconfirmed state. ", "rev-vdW-DF2": 1.96, "r²SCAN+rVV10": 2.12, "optB88-vdW": 1.95, "RPBE": 2.09}, {"member": "γ-TiAl(110)", "note": "TiCl3* has a moment, but r²SCAN+rVV10 would make the whole slab a magnet. So that method ran without spin, and its energy includes rev-vdW-DF2's change with spin, of -0.01 eV. TiCl3* has a moment in RPBE that differs from rev-vdW-DF2's by over 2 μB, so that energy may include the slab's own magnetism. ", "rev-vdW-DF2": 1.46, "r²SCAN+rVV10": 1.55, "optB88-vdW": 1.45, "RPBE": 1.28}], "agreement": {"margin": 0.05, "all methods but RPBE": {"on_each_member's_sign": {"agree": 7, "disagree": 0}, "on_each_pair's_order": {"agree": 20, "disagree": 0, "too_close_to_tell": 1}}, "all methods": {"on_each_member's_sign": {"agree": 7, "disagree": 0}, "on_each_pair's_order": {"agree": 17, "disagree": 4}}, "r²SCAN+rVV10 against rev-vdW-DF2": {"on_each_member's_sign": {"agree": 7, "disagree": 0}, "on_each_pair's_order": {"agree": 21, "disagree": 0}, "mean_difference": 0.0743, "mean_absolute_difference_as_percent_of_the_mean_size": 8.4, "mean_absolute_difference_in_changes_between_members_as_percent_of_their_mean_size": 12.6}, "optB88-vdW against rev-vdW-DF2": {"on_each_member's_sign": {"agree": 7, "disagree": 0}, "on_each_pair's_order": {"agree": 20, "disagree": 0, "too_close_to_tell": 1}, "mean_difference": 0.0414, "mean_absolute_difference_as_percent_of_the_mean_size": 5.2, "mean_absolute_difference_in_changes_between_members_as_percent_of_their_mean_size": 11.6}, "RPBE against rev-vdW-DF2": {"on_each_member's_sign": {"agree": 7, "disagree": 0}, "on_each_pair's_order": {"agree": 17, "disagree": 4}, "mean_difference": 0.0543, "mean_absolute_difference_as_percent_of_the_mean_size": 25.4, "mean_absolute_difference_in_changes_between_members_as_percent_of_their_mean_size": 51.6}}}]}